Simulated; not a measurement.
{"formula": "Pb(IO3)2", "space_group": "P2_1/c", "property": "Bader charges", "method": {"name": "r²SCAN, with Bader's analysis of the density", "program": "our DFT code", "known_error": "In our tests on over 100 crystals, our DFT code's and VASP's mean charges of an element differed by 0.01 e in the median, and by about 0.3 e at most, in perchlorates, where our DFT code's match a calculation with all the electrons."}, "notes": ["A Bader charge is not an oxidation state: in a salt it's usually smaller, and in an alloy it also counts how the atoms share the space.", "Our own script averages the atoms' charges, and gives any maximum of the density on a bond between two like atoms of a non-metal or metalloid to those atoms.", "The values leave out spin–orbit coupling.", "The remaining notes are on the crystal's structure and ground state.", "The gap in r²SCAN is typically 20 to 30% too narrow, by our tests.", "With spin–orbit coupling a gap in r²SCAN is usually too narrow, so it needn't be nearer the real one than the gap without."], "caution": "The crystal's structure or ground state is in some doubt; see the notes after the results.", "structure": {"cell": {"a": 6.947, "b": 13.269, "c": 7.148, "beta": 116.77}, "sites": [["Pb", "4e", 0.0281, 0.1299, 0.3396], ["I", "4e", 0.3337, 0.6178, 0.8784], ["I", "4e", 0.337, 0.116, 0.972], ["O", "4e", 0.0845, 0.1679, 0.9501], ["O", "4e", 0.1491, 0.5566, 0.9608], ["O", "4e", 0.2685, 0.5175, 0.4461], ["O", "4e", 0.2959, 0.7477, 0.9284], ["O", "4e", 0.3116, 0.1461, 0.7134], ["O", "4e", 0.4175, 0.0943, 0.3815]], "relaxed_in": "r²SCAN", "starting_structure": "a calculated one from the Materials Cloud three-dimensional crystals database, as copied in the data set Massive Atomic Diversity"}, "values": {"mean_charges_e": {"Pb": 1.56, "I": 2.67, "O": -1.15}, "mean_basin_volumes_Å3": {"Pb": 21.5, "I": 16.8, "O": 15.4}}, "ground_state": {"method": "r²SCAN", "program": "our DFT code", "energy_above_hull_meV_per_atom": 0, "magnetic_order": "none"}, "notes_on_the_results": {"notes": ["The remaining notes are on the crystal's structure and ground state.", "The ground state's band edges weren't searched for again with spin–orbit coupling, so its gap with that may be too wide."]}, "run_times": {"this_property": ["Our DFT code, r²SCAN single point with Bader charges (36 atoms, 60 k-points): 28 s on 16 vCPUs (Intel Xeon)."]}}